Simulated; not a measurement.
{"formula": "In2SiClF5", "space_group": "I4mm", "property": "spin–orbit splittings at the band edges", "method": {"name": "r²SCAN with spin–orbit coupling", "program": "dft", "known_error": "In our tests on 11 semiconductors with no atom heavier than tellurium, r²SCAN's split-off energies were typically 5% under the measured ones (in Carrier and Wei, arXiv:cond-mat/0403409), while its gaps are usually too narrow, and its spin splittings have had only one test against measurement (Sakano et al., arXiv:1205.3005)."}, "notes": ["The bands, and so the gap, were made self-consistent with spin–orbit coupling, with no atom moved.", "Coordinates of k are in the reciprocal axes of the conventional cell.", "The remaining notes are on the crystal's structure and ground state.", "The gap of a halide in r²SCAN is typically 25 to 35% too narrow, by our tests."], "structure": {"cell": {"a": 6.335, "c": 8.305}, "sites": [["In", "4b", 0, 0.5, 0], ["Si", "2a", 0, 0, 0.2284], ["Cl", "2a", 0, 0, 0.513], ["F", "2a", 0, 0, 0.0277], ["F", "8c", 0.1873, 0.1873, 0.2383]], "relaxed_in": "r²SCAN", "starting_structure": "a calculated one from the Alexandria database"}, "values": {"r²SCAN_gap_without_the_coupling_eV": 3.28, "r²SCAN_gap_with_the_coupling_eV": 3.26, "valence_top_at": "zone-boundary point k = (0.5, 0.5, 0)", "conduction_bottom_at": "zone-boundary point k = (0, 0, 1)", "valence_spin_splitting_meV": 0, "valence_spin_splitting_coefficient_α_eV_Å": "under 0.05", "conduction_spin_splitting_meV": 0, "conduction_spin_splitting_coefficient_α_eV_Å": "under 0.05"}, "ground_state": {"method": "r²SCAN", "program": "dft", "energy_above_hull_meV_per_atom": 64, "magnetic_order": "none"}, "notes_on_the_results": {"notes": ["Without the coupling, neither edge is a threefold level that lies clear of the other bands, so no split-off energy is given.", "Spins at the valence edge: the band's two branches lie within 1 meV of each other. Near the zone-boundary point k = (0.5, 0.5, 0) they have no splitting that is linear in k, or one with a coefficient under 0.05 eV Å. The fit gives about 0.007, which is too small to be resolved here.", "Spins at the conduction edge: the band's two branches lie within 1 meV of each other. Near the zone-boundary point k = (0, 0, 1) they have no splitting that is linear in k, or one with a coefficient under 0.05 eV Å. The fit gives about 0.024, which is too small to be resolved here."]}, "run_times": {"this_property": ["r²SCAN+SOC single point with band energies (9 atoms, 75 k-points, with a search for the band edges over many further k-points): 9 s on 16 vCPUs (AMD EPYC)."]}}